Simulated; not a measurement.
{"formula": "PdIn6Ge2", "space_group": "P-62m", "property": "band gap", "method": {"name": "HSE06, without phonons or spin–orbit coupling", "program": "dft", "known_error": "In our tests HSE06 closed several narrow gaps, of up to 0.3 eV, and an optical one of 0.75 eV. A zero can also be false where the real crystal has a lower symmetry."}, "structure": {"cell": {"a": 7.469, "c": 4.221}, "sites": [["Pd", "1a", 0, 0, 0], ["In", "3f", 0.3864, 0, 0], ["In", "3g", 0.7454, 0, 0.5], ["Ge", "2d", "1/3", "2/3", 0.5]], "relaxed_in": "r²SCAN", "starting_structure": "a calculated one from the Open Quantum Materials Database"}, "values": {"band_gap_eV": 0.0, "band_gap_with_spin_orbit_eV": null}, "ground_state": {"method": "r²SCAN", "program": "dft", "energy_above_hull_meV_per_atom": 104, "band_gap_eV": 0.0, "magnetic_order": "none"}, "notes_on_the_results": {"notes": ["HSE06 with spin–orbit coupling wasn't run, since so plain a metal would have no gap with it either."]}, "run_times": {"this_property": ["HSE06 single point with band energies (9 atoms, 112 k-points, bands at 4 k-points): 33 s on 16 vCPUs (AMD EPYC)."]}}